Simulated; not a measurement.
{"series": "Cl adatoms on faces of Rh", "what_changes": "the face", "about": "These values are gathered from the members' own records, and the series may have further members that aren't given here. A pair of members is compared in the methods that have both. The methods disagree on it if two put it in opposite orders, each by more than any stated margin, and it's otherwise too close to tell if one is within that margin. Signs are counted likewise. A percentage is null where the mean size is within the margin. Agreement between methods doesn't show that they're right.", "quantities": [{"quantity": "barrier for hopping, in the easiest direction, in eV", "methods_and_checks": ["Plane-wave PAW in the DFT code. Sites and paths were searched on a learned potential that was corrected to each member's first method, and were converged in every semilocal one, while any hybrid's values are single points. A barrier for hopping is the highest saddle on the lowest route that was found from the adatom's lowest site to a copy of it, less that site's energy. On flat faces, mostly of metals, r²SCAN+rVV10's barriers have a median error of 26% against 87 measurements, which misses our mark of 20%."], "members": [{"member": "Rh(100)", "note": "Its own record lists a doubt.", "r²SCAN+rVV10": 0.24, "PBEsol": 0.27, "RPBE": 0.092}, {"member": "Rh(110)", "note": "Its own record lists a doubt.", "PBEsol": 0.282, "r²SCAN+rVV10": 0.236, "RPBE": 0.319}, {"member": "Rh(111)", "note": "Its own record lists a doubt.", "PBEsol": 0.201, "r²SCAN+rVV10": 0.159, "RPBE": 0.12}], "agreement": {"margin": 0.02, "all methods": {"on_each_member's_sign": {"agree": 3, "disagree": 0}, "on_each_pair's_order": {"agree": 1, "disagree": 1, "too_close_to_tell": 1}}, "PBEsol against r²SCAN+rVV10": {"on_each_member's_sign": {"agree": 3, "disagree": 0}, "on_each_pair's_order": {"agree": 2, "disagree": 0, "too_close_to_tell": 1}, "mean_difference": 0.0393, "mean_absolute_difference_as_percent_of_the_mean_size": 18.6, "mean_absolute_difference_in_changes_between_members_as_percent_of_their_mean_size": 19.8}, "RPBE against r²SCAN+rVV10": {"on_each_member's_sign": {"agree": 3, "disagree": 0}, "on_each_pair's_order": {"agree": 1, "disagree": 1, "too_close_to_tell": 1}, "mean_difference": -0.0347, "mean_absolute_difference_as_percent_of_the_mean_size": 42.5, "mean_absolute_difference_in_changes_between_members_as_percent_of_their_mean_size": 285.2}}}, {"quantity": "adsorption energy, in eV", "methods_and_checks": ["Plane-wave PAW in the DFT code. Sites and paths were searched on a learned potential that was corrected to each member's first method, and were converged in every semilocal one, while any hybrid's values are single points. An adsorption energy is from the clean slab and the free atom, and is negative where the atom binds. Against 26 measured adsorption energies of metal atoms, nearly all on metals, r²SCAN+rVV10's median error is 26% (0.53 eV; always guessing the measured median gives 15%), and it binds too strongly in 21. That misses our mark of 10%."], "members": [{"member": "Rh(100)", "note": "Its own record lists a doubt.", "r²SCAN+rVV10": -4.056, "PBEsol": -4.112, "RPBE": -3.2}, {"member": "Rh(110)", "note": "Its own record lists a doubt.", "PBEsol": -3.916, "r²SCAN+rVV10": -3.789, "RPBE": -3.213}, {"member": "Rh(111)", "note": "Its own record lists a doubt.", "PBEsol": -3.875, "r²SCAN+rVV10": -3.766, "RPBE": -3.04}], "agreement": {"margin": 0.02, "all methods": {"on_each_member's_sign": {"agree": 3, "disagree": 0}, "on_each_pair's_order": {"agree": 2, "disagree": 0, "too_close_to_tell": 1}}, "PBEsol against r²SCAN+rVV10": {"on_each_member's_sign": {"agree": 3, "disagree": 0}, "on_each_pair's_order": {"agree": 3, "disagree": 0}, "mean_difference": -0.0973, "mean_absolute_difference_as_percent_of_the_mean_size": 2.5, "mean_absolute_difference_in_changes_between_members_as_percent_of_their_mean_size": 24.5}, "RPBE against r²SCAN+rVV10": {"on_each_member's_sign": {"agree": 3, "disagree": 0}, "on_each_pair's_order": {"agree": 2, "disagree": 0, "too_close_to_tell": 1}, "mean_difference": 0.719, "mean_absolute_difference_as_percent_of_the_mean_size": 18.6, "mean_absolute_difference_in_changes_between_members_as_percent_of_their_mean_size": 96.6}}}]}